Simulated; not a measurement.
{"formula": "Tb3Se4", "space_group": "I-43d", "property": "orbital make-up of the electronic states", "method": {"name": "r²SCAN, with Löwdin's projections of the states", "program": "our DFT code", "known_error": "In our tests on 61 crystals, our DFT code and VASP agreed within 0.05 eV on a centre and 1 point on a share nine times in ten, but another choice of orbitals often changes a share by 10 to 60% of itself, and typically moves a centre by 0.1 eV, or by 0.3 for an early metal's d and 0.7 for a metal's p."}, "notes": ["Our DFT code projects the states on free atoms' orbitals, made orthogonal by Löwdin's method, and our own script averages over energy, so counts and shares are approximate.", "A shell's centre is the mean energy of the middle 80% of its filled states, over all its element's atoms, and its marks are the means around their 10% and 90% points. Its count includes its share of the bonds, so a formally empty shell has one too.", "Energies are from the Fermi level, and states are counted down to −17 eV. A shell may have gaps between its marks, so its centre is a mean and needn't be a level. Weight in a distant band can pull a mark far out, and the centre too.", "Densities of states are of both spins, and are converged to about 5%, except beside narrow peaks and in dips. Those at the Fermi level are averaged over about 0.1 eV, so beside a steep edge they take in its tail.", "The rest of the states lies in shells that aren't named, such as most elements' outer s, or in no orbital, as between the atoms. Most metals' empty p shells aren't projected on, so their neighbours' counts and shares take in part of that weight.", "The d shell of Tb is wide enough to take in part of the neighbours' states, so its weight in the filled states and at the Fermi level can be too high.", "These states are calculated without spin–orbit coupling, which would split Se 4p.", "The remaining notes are on the crystal's structure and ground state.", "A real form can lie above another if it is made at high pressure or temperature. DFT can also misrank two forms, as r²SCAN puts rutile above anatase, and hcp Co above bcc.", "Tb is calculated as trivalent, with its 4f electrons held in the core, so their moment and levels are left out. Its PAW file is pslibrary's, regenerated with an added f projector that was set by agreement with VASP."], "structure": {"cell": {"a": 8.692}, "sites": [["Tb", "12a", 0.375, 0, 0.25], ["Se", "16c", 0.0712, 0.0712, 0.0712]], "relaxed_in": "r²SCAN", "starting_structure": "a calculated one from the Materials Project"}, "values": {"filled_shells": {"Tb 5d": {"electrons_per_atom": 2.0, "centre_eV": null, "lower_mark_eV": null, "upper_mark_eV": -0.9}, "Se 4p": {"electrons_per_atom": 4.6, "centre_eV": -4.87, "lower_mark_eV": -6.6, "upper_mark_eV": -3.2}}, "states_at_the_fermi_level_per_eV_per_atom": 0.66, "mean_states_per_eV_per_atom_in_ranges_from_the_fermi_level": {"−1.5 to 0 eV": 0.096, "−0.3 to 0 eV": 0.39, "0 to 0.3 eV": 0.99, "0 to 1.5 eV": 0.8}, "shares_at_the_fermi_level_percent": {"Tb 5d": 81, "Se 4p": 9, "the rest": 10}, "states_at_the_fermi_level_per_eV_per_atom_of_its_element": {"Tb 5d": 1.25, "Se 4p": 0.1}}, "ground_state": {"method": "r²SCAN", "program": "our DFT code", "energy_above_hull_meV_per_atom": 109, "magnetic_order_without_4f_moments": "none"}, "notes_on_the_results": {"notes": ["Part of Tb 5d lies far down, among the s bands, which pull its lower mark down to −12.6 eV, and can pull its centre too, which comes out at −5.11 eV, so neither is given as a value.", "Within 1.5 eV of the Fermi level the density of states, per eV and atom and averaged over about 0.1 eV, is highest (1.10) at +1.45 eV. Unaveraged, it is under 0.002, as in a gap or a very light band, from about −2.68 to −0.68 eV.", "The remaining notes are on the crystal's structure and ground state.", "The crystal lies 109 meV per atom above another structure of this formula, one built by analogy with a form of Tb₃Se₂S₂, in space group C2/m."]}, "run_times": {"this_property": ["Our DFT code, r²SCAN single point with density of states (14 atoms, 6×6×6 k-mesh, 11×11×11 k-mesh for the density of states): 33 s on 16 vCPUs (AMD EPYC)."]}}